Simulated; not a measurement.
{"formula": "Ba3SnP3", "space_group": "P2_1/c", "property": "point defect", "of": {"defect": "Si on P's site", "site": ["P", "4e", 0.3407, 0.0314, 0.0806]}, "method": {"name": "r²SCAN+rVV10 supercell at one k-point, searched from several starting structures in PBEsol, corrected for its size, and set against HSE06's band edges", "program": "VASP 6.6.1, with our DFT code for the band edges and the permittivity, and pydefect 0.10.1 for the correction", "known_error": "Twenty-four acceptors' levels were 0.26 eV from measured ones on average, and mostly too deep; formation energies were 0.5 eV off for Schottky and Frenkel pairs, nearly all in halides, and a like calculation of neutral oxygen vacancies was 0.8 eV off."}, "notes": ["Charges from +3 to −1 were calculated, in a supercell of 56 atoms whose images lie 9.5 Å apart. There, at one mean-value k-point, away from Γ, VASP relaxed 19 defect structures with PBEsol, and then, with r²SCAN+rVV10, the best at each charge that the defect held. A relaxation stops, often at its first step in the second functional, once it is predicted to gain under 4 meV more in the first or 8 meV in the second, and that gain is counted. One that runs out of steps may have up to 50 meV left. The size correction (after Kumagai and Oba) uses a static permittivity of 21 to 28 by axis. Of three sites it is on the one that is lowest at a charge of −1, by 0.24 and 0.34 eV in PBEsol. Its other charges were started only there, and on another site its levels may differ.", "Only the nearest neighbours are listed, so longer bonds may be left out."], "caution": "Some of these results are doubtful; see the notes after them.", "values": {"host_band_gap_eV": 1.38, "stable_charges": [0, -1], "further_charges_may_be_stable": true, "transition_levels": [{"charges": "0/-1", "above_valence_band_eV": null, "below_conduction_band_eV": null}], "formation_energy_with_fermi_level_at_valence_band_top_eV": {"0": null, "-1": 2.59}, "formation_energy_with_fermi_level_in_mid_gap_eV": 1.9, "growth_for_these_energies": {"favours_the_defect": "most", "chemical_potentials_from_elements_at_0_K_eV": {"Si": -0.84, "P": -0.91}, "in_equilibrium_with": ["solid Ba₅P₄ from the Materials Project", "solid BaSn₂ from the Materials Project", "solid Ba₄SiP₄ from the Materials Project"]}}, "structure": {"cell": {"a": 8.819, "b": 12.697, "c": 8.625, "beta": 114.23}, "sites": [["Ba", "4e", 0.0001, 0.1648, 0.0088], ["Ba", "4e", 0.2321, 0.5696, 0.2016], ["Ba", "4e", 0.4396, 0.2053, 0.821], ["Sn", "4e", 0.3354, 0.5062, 0.8616], ["P", "4e", 0.1664, 0.1322, 0.433], ["P", "4e", 0.2574, 0.6972, 0.8749], ["P", "4e", 0.3407, 0.0314, 0.0806]], "relaxed_in": "r²SCAN+rVV10", "starting_structure": "a calculated one from the Materials Project"}, "ground_state": {"method": "r²SCAN+rVV10", "program": "our DFT code", "energy_above_hull_meV_per_atom": 0, "magnetic_order": "none"}, "notes_on_the_results": {"notes": ["Aligned by the mean electrostatic potential, HSE06's valence-band top lies 0.21 eV below r²SCAN+rVV10's, and its conduction-band bottom 0.17 eV above r²SCAN+rVV10's, whose gap is 1.00 eV with the supercell's settings. These values leave out spin–orbit coupling, which hardly changes the ground state's gap. Unless it is said below, a deep level stays put while those edges move, so its depth changes by that edge's shift.", "The level (0/−1) isn't settled: at a charge of 0, the search for a trapped hole found only one that is spread over many atoms, whose depth this method can't give. It isn't known whether the defect can turn positive.", "At a charge of −1, it has 1 Sn at 2.52 Å, where P had 1 Sn at 2.49 Å.", "These further numbers aren't settled. A state at a charge of 0 isn't counted, since a carrier might trap itself more deeply. If it is counted, then by r²SCAN+rVV10's own states, at +3, +2, +1, 0 and −1, (0/−1) lies 0.48 eV above the valence-band top.", "These numbers aren't settled, and are only for information. With the Fermi level at the valence-band top, the formation energy came out at 2.58 eV or less at a charge of 0. A bound isn't a run's energy, but that of the next charge with a weakly bound carrier added.", "With the Fermi level at the valence-band top, the formation energy is 2.67 eV at a charge of +3 and 2.59 eV at +2. By these runs those charges are never stable, and in a larger cell the defect may not keep them.", "The remaining notes are on the crystal's structure and ground state.", "At its size, the gap in r²SCAN+rVV10 is typically 20 to 40% too narrow, by our tests, and can be under half the real one."]}, "run_times": {"this_property": ["Our DFT code, r²SCAN single point (28 atoms, 12 k-points): 24 s on 4 vCPUs (AMD EPYC).", "Our DFT code, r²SCAN single point (28 atoms, 48 k-points): 22 s on 16 vCPUs (AMD EPYC).", "Our DFT code, r²SCAN single point with band energies, 3 runs (28 atoms, 12 k-points): from 11 s (bands at 10 k-points) to 31 s (bands at 49 k-points) on 16 vCPUs (AMD EPYC), summing to 57 s.", "Our DFT code, HSE06 single point with band energies (28 atoms, 10 k-points, bands at 6 k-points): 6.3 min on 32 vCPUs (AMD EPYC).", "Our DFT code, r²SCAN single point with band energies (28 atoms, 24 k-points, bands at 4 k-points): 14 s on 16 vCPUs (AMD EPYC).", "Our DFT code, r²SCAN DFPT Γ-point phonons, permittivity and Born charges with their ground state (28 atoms, 32 k-points, further k-points of its own for the field's response): 6.4 min on 16 vCPUs (AMD EPYC).", "pydefect, finite-size charge corrections, 23 runs: 2 to 3 s each on 4 vCPUs, summing to 56 s.", "Its runs, timed or not, include those on the perfect crystal, and any on an element, but not those behind its hull of competing phases."]}}